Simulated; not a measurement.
{"formula": "C16H13BBrNO2", "space_group": "P2_1", "property": "electric field gradients and quadrupole couplings", "method": {"name": "r²SCAN+rVV10", "program": "dft", "known_error": "In our tests on 74 crystals, 83 quadrupole couplings of various elements lay typically 10% from the measured ones, and within 25% four times in five, though small ones can be far off."}, "notes": ["The gradients are for atoms at rest. Vzz is the tensor's principal value of largest size. A coupling is the size of eQVzz/h, for the isotope's tabulated quadrupole moment Q (Stone, IAEA, INDC(NDS)-0833, 2021). A site's number counts its element's sites in the structure's order.", "Our tests had no ²H, and no ¹⁴N in a molecule. Where water or a CH₃, NH₃ or NH₄ group turns, a measured coupling is an average, and can be far smaller.", "The remaining notes are on the crystal's structure and ground state.", "In a crystal of molecules, the gap in r²SCAN+rVV10 was typically 35 to 45% narrower than by G₀W₀ in our tests."], "caution": "Some of these results are doubtful; see the notes after them.", "values": {"sites": {"C1": {"Vzz_1e21_V_per_m2": 3.0, "asymmetry": 0.51}, "C2": {"Vzz_1e21_V_per_m2": 2.08, "asymmetry": 0.57}, "C3": {"Vzz_1e21_V_per_m2": 3.66, "asymmetry": 0.11}, "C4": {"Vzz_1e21_V_per_m2": 2.84, "asymmetry": 0.48}, "C5": {"Vzz_1e21_V_per_m2": 2.84, "asymmetry": 0.58}, "C6": {"Vzz_1e21_V_per_m2": 3.32, "asymmetry": 0.09}, "C7": {"Vzz_1e21_V_per_m2": 4.15, "asymmetry": 0.26}, "C8": {"Vzz_1e21_V_per_m2": 2.64, "asymmetry": 0.13}, "C9": {"Vzz_1e21_V_per_m2": 3.22, "asymmetry": 0.4}, "C10": {"Vzz_1e21_V_per_m2": 3.19, "asymmetry": 0.45}, "C11": {"Vzz_1e21_V_per_m2": 3.99, "asymmetry": 0.25}, "C12": {"Vzz_1e21_V_per_m2": 2.51, "asymmetry": 0.3}, "C13": {"Vzz_1e21_V_per_m2": 3.26, "asymmetry": 0.11}, "C14": {"Vzz_1e21_V_per_m2": 0.62, "asymmetry": 0.82}, "C15": {"Vzz_1e21_V_per_m2": 2.55, "asymmetry": 0.26}, "C16": {"Vzz_1e21_V_per_m2": -3.71, "asymmetry": 0.62}, "H1": {"Vzz_1e21_V_per_m2": 2.83, "asymmetry": 0.06, "isotope": "2H", "quadrupole_coupling_size_MHz": 0.196, "highest_NQR_line_MHz": 0.149}, "H2": {"Vzz_1e21_V_per_m2": 2.85, "asymmetry": 0.05, "isotope": "2H", "quadrupole_coupling_size_MHz": 0.197, "highest_NQR_line_MHz": 0.15}, "H3": {"Vzz_1e21_V_per_m2": 2.89, "asymmetry": 0.05, "isotope": "2H", "quadrupole_coupling_size_MHz": 0.2, "highest_NQR_line_MHz": 0.152}, "H4": {"Vzz_1e21_V_per_m2": 2.85, "asymmetry": 0.06, "isotope": "2H", "quadrupole_coupling_size_MHz": 0.197, "highest_NQR_line_MHz": 0.151}, "H5": {"Vzz_1e21_V_per_m2": 2.87, "asymmetry": 0.07, "isotope": "2H", "quadrupole_coupling_size_MHz": 0.198, "highest_NQR_line_MHz": 0.152}, "H6": {"Vzz_1e21_V_per_m2": 2.92, "asymmetry": 0.06, "isotope": "2H", "quadrupole_coupling_size_MHz": 0.202, "highest_NQR_line_MHz": 0.155}, "H7": {"Vzz_1e21_V_per_m2": 2.8, "asymmetry": 0.02, "isotope": "2H", "quadrupole_coupling_size_MHz": 0.193, "highest_NQR_line_MHz": 0.146}, "H8": {"Vzz_1e21_V_per_m2": 2.85, "asymmetry": 0.07, "isotope": "2H", "quadrupole_coupling_size_MHz": 0.197, "highest_NQR_line_MHz": 0.151}, "H9": {"Vzz_1e21_V_per_m2": 2.8, "asymmetry": 0.03, "isotope": "2H", "quadrupole_coupling_size_MHz": 0.194, "highest_NQR_line_MHz": 0.147}, "H10": {"Vzz_1e21_V_per_m2": 2.61, "asymmetry": 0.04, "isotope": "2H", "quadrupole_coupling_size_MHz": 0.18, "highest_NQR_line_MHz": 0.137}, "H11": {"Vzz_1e21_V_per_m2": 2.84, "asymmetry": 0.05, "isotope": "2H", "quadrupole_coupling_size_MHz": 0.196, "highest_NQR_line_MHz": 0.15}, "H12": {"Vzz_1e21_V_per_m2": 2.77, "asymmetry": 0.04, "isotope": "2H", "quadrupole_coupling_size_MHz": 0.191, "highest_NQR_line_MHz": 0.145}, "H13": {"Vzz_1e21_V_per_m2": 2.66, "asymmetry": 0.04, "isotope": "2H", "quadrupole_coupling_size_MHz": 0.184, "highest_NQR_line_MHz": 0.14}, "B": {"Vzz_1e21_V_per_m2": 2.89, "asymmetry": 0.62, "isotope": "11B", "quadrupole_coupling_size_MHz": 2.84, "highest_NQR_line_MHz": 1.51}, "O1": {"Vzz_1e21_V_per_m2": 14.5, "asymmetry": 0.22, "isotope": "17O", "quadrupole_coupling_size_MHz": 8.98, "highest_NQR_line_MHz": 2.67}, "O2": {"Vzz_1e21_V_per_m2": 14.6, "asymmetry": 0.2, "isotope": "17O", "quadrupole_coupling_size_MHz": 9.06, "highest_NQR_line_MHz": 2.7}, "N": {"Vzz_1e21_V_per_m2": -9.3, "asymmetry": 0.22, "isotope": "14N", "quadrupole_coupling_size_MHz": 4.6, "highest_NQR_line_MHz": 3.7}, "Br": {"Vzz_1e21_V_per_m2": 72.4, "asymmetry": 0.09, "Vzz_axis": "towards a neighbouring C", "isotope": "79Br", "quadrupole_coupling_size_MHz": 541, "highest_NQR_line_MHz": 271}}}, "structure": {"cell": {"a": 4.061, "b": 10.594, "c": 15.76, "beta": 93.78}, "sites": [["C", "2a", -0.0262, 0, 0.1681], ["C", "2a", 0.0594, 0.2696, 0.8083], ["C", "2a", -0.0009, 0.6485, 0.1628], ["C", "2a", 0.0393, 0.8711, 0.1424], ["C", "2a", 0.1866, 0.5269, 0.7629], ["C", "2a", 0.2061, 0.9468, 0.5457], ["C", "2a", 0.2195, 0.2899, 0.7262], ["C", "2a", 0.1599, 0.6322, 0.0885], ["C", "2a", 0.2104, 0.8417, 0.4919], ["C", "2a", 0.2576, 0.7388, 0.0445], ["C", "2a", 0.3111, 0.4282, 0.7058], ["C", "2a", 0.3668, 0.9453, 0.6261], ["C", "2a", 0.3862, 0.7348, 0.5207], ["C", "2a", 0.4316, 0.728, 0.9642], ["C", "2a", 0.4514, 0.2307, 0.3989], ["C", "2a", 0.5329, 0.8362, 0.6527], ["H", "2a", 0.0797, 0.0673, 0.8018], ["H", "2a", 0.0718, 0.0309, 0.5248], ["H", "2a", 0.0645, 0.0739, 0.1283], ["H", "2a", 0.23, 0.6238, 0.7446], ["H", "2a", 0.2081, 0.5387, 0.0642], ["H", "2a", 0.3599, 0.0267, 0.6674], ["H", "2a", 0.2703, 0.7593, 0.9099], ["H", "2a", 0.3151, 0.1474, 0.3774], ["H", "2a", 0.3539, 0.2904, 0.0327], ["H", "2a", 0.4374, 0.2296, 0.7243], ["H", "2a", 0.3956, 0.6523, 0.4801], ["H", "2a", 0.5088, 0.6314, 0.9526], ["H", "2a", 0.4217, 0.9381, 0.2965], ["B", "2a", 0.0137, 0.8465, 0.4046], ["O", "2a", 0.0054, 0.7514, 0.3453], ["O", "2a", 0.1682, 0.4503, 0.6205], ["N", "2a", 0.1952, 0.856, 0.0707], ["Br", "2a", 0.2645, 0.3318, 0.235]], "relaxed_in": "r²SCAN+rVV10", "starting_structure": "a measured one from the Crystallography Open Database"}, "ground_state": {"method": "r²SCAN+rVV10", "program": "dft", "energy_above_hull_meV_per_atom": 265, "magnetic_order": "none"}, "notes_on_the_results": {"notes": ["Among the atoms of Br, Vzz lies along 2 different directions.", "By Löwdin's projections, Br's p orbital along the axis of Vzz holds 1.22 electrons, and the two across it 1.94 each on average. These counts move charge from anions to cations, so they compare only between sites with like neighbours, and to about 0.03 electron. In our tests such counts followed large changes of a gradient, but not always those of about 10%.", "Where the asymmetry is near 1, Vzz's sign and axis say little.", "The remaining notes are on the crystal's structure and ground state.", "Its volume ends 8% smaller than in the measured structure from which it began. The calculation leaves out thermal and zero-point expansion."]}, "run_times": {"this_property": ["r²SCAN+rVV10 single point with electric field gradients (68 atoms, 60 k-points): 58 s on 16 vCPUs (Intel Xeon).", "r²SCAN+rVV10 single point (68 atoms, 60 k-points): 60 s on 16 vCPUs (Intel Xeon).", "Together these used 31 vCPU-minutes."]}}